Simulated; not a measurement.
{"formula": "Y4Mg", "space_group": "R-3m", "property": "plasma frequency and Fermi velocity", "method": {"name": "r²SCAN", "program": "The DFT code and BoltzTraP2 26.3.1", "known_error": "In our tests on 28 metals, its plasma frequencies missed the measured ones by 13% in the median and were mostly too high, most of all in the magnets Fe and FeSn, at 1.7 and 2.6 times the measured."}, "notes": ["BoltzTraP2 interpolated the bands from 160 irreducible k-points. The sums over the Fermi surface are at 300 K, without spin–orbit coupling. The plasma frequency is Drude's, unscreened. All electrons are taken to have one mean free path λ, which isn't calculated. Correlations that make electrons heavier are left out.", "These are the figures of the magnetic order that is given, and can change much with that order.", "The remaining notes are on the crystal's structure and ground state.", "r²SCAN can give a metal moments that are too large, or that the real one lacks, and can choose the wrong order."], "caution": "The crystal's structure or ground state is in some doubt; see the notes after the results.", "structure": {"cell": {"a": 3.599, "c": 42.424}, "sites": [["Y", "6c", 0, 0, 0.132], ["Y", "6c", 0, 0, 0.3964], ["Mg", "3a", 0, 0, 0]], "relaxed_in": "r²SCAN", "starting_structure": "a calculated one from the Alexandria database"}, "values": {"plasma_frequency_eV": 2.57, "rms_fermi_velocity_1e5_m_per_s": 3.22, "resistivity_times_mean_free_path_1e-16_ohm_m2": 25.4, "lowest_plasma_frequency_eV": 1.37, "highest_plasma_frequency_eV": 2.99, "resistivity_times_mean_free_path_along_best_axis_1e-16_ohm_m2": 19.0, "resistivity_times_mean_free_path_along_worst_axis_1e-16_ohm_m2": 77.4, "spin_polarisation_of_current_percent": 8}, "ground_state": {"method": "r²SCAN", "program": "dft", "energy_above_hull_meV_per_atom": 74, "magnetic_order": "ferromagnetic", "kind_of_order_is_decided_in_this_method": false}, "notes_on_the_results": {"notes": ["The plasma frequency is 2.99 eV in the ab plane and 1.37 along c, with a root mean square of 2.57.", "The resistivity times λ is 19.0 × 10⁻¹⁶ Ω m² in the ab plane and 77.4 along c, with a harmonic mean of 25.4.", "The mean plasma frequency is 1.89 eV for the majority spin and 1.74 eV for the minority spin, which add in squares. In these sums the two spins have 0.48 and 0.29 states per eV and atom, with root-mean-square velocities of 2.99 and 3.58 × 10⁵ m/s. With one relaxation time, the current's spin polarisation is 8%, in favour of the majority spin.", "The remaining notes are on the crystal's structure and ground state.", "Another structure of this formula, one built by analogy with a form of La₄Mg, in space group I4/mmm, lies 47 meV per atom below the crystal.", "The magnetic order is undecided, since the lowest states are too close to rank with confidence."]}, "run_times": {"this_property": ["r²SCAN single point with band energies, 3 runs (5 atoms, 722 k-points, spin-polarised): from 22 s (bands at 66 k-points) to 34 s (bands at 320 k-points) on 16 vCPUs (Intel Xeon), summing to 90 s.", "BoltzTraP2, band interpolation and Boltzmann transport, 2 runs (5 atoms, 11 bands): 3 s (66 irreducible k-points) and 3 s (160 irreducible k-points) on 4 vCPUs (AMD EPYC).", "Together these used 24 vCPU-minutes."]}}